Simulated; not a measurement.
{"film": "amorphous In–Ga–Zn oxide (In:Ga:Zn = 4:1:1)", "defect": "one added H", "method": "Plane-wave PAW DFT in VASP 6.6.1, with the potentials In_d, Ga_d_GW, Zn, O and H, at 450 eV, in a periodic amorphous cell of about 72 metal atoms, made self-consistent at the one k-point (¼, ¼, ¼). Each run begins with a rough one in PBEsol, which in a charged cell gives a BRMIX warning, as it starts from neutral atoms. Every run is a single point at a structure that r²SCAN relaxed in our DFT code, in a cell that a learned potential had quenched. A defect's structure is a minimum from a search about one site. It needn't be the lowest there, nor its charge the stable one. The cell has one defect for about 100 O, and a uniform background cancels any charge. Its O are matched to the perfect film's by the least movement, which also names any vacant site, and a distance from the defect is from the nearest of that site and its H. The O K edge is the absorption of X-rays by one O's 1s electron, in the dipole approximation, as the mean of three polarisations. The cell is made self-consistent, without spin, with a whole 1s electron or half of one taken from that O and from the cell, in the meta-GGA r²SCAN or LAK. With that density held, the empty levels are found at four special k-points. A line's energy is its level, plus the cost in total energy of the whole hole in the same functional, plus one constant for each method, which puts crystalline ZnO's highest peak at 537.6 eV, the median of seven published spectra, which span 1.1 eV. Lines are Gaussians, 1 eV wide at half height, and there are no vibrations or excitations of a second electron. Everything is for 528 to 548 eV. The edge is where the cross-section first reaches 0.25 Mb, the mean energy is weighted by it, and a peak is a maximum that stands out by 3% of the highest. An initial-state shift is the depth of r²SCAN's 1s level with no hole, less the mean in the perfect cell. For that, the levels of the half of the atoms that lie furthest from the defect are aligned with the perfect cell's. The O is the hydroxyl's, or at a vacancy the one within 4 Å whose level the vacancy changes most, up or down. It's compared with the O at the same site of the perfect film. A film's spectrum would be the mean over all its O. The initial-state shifts aren't corrected for the charged defect's periodic images or background. In, Ga and Zn count as bonded to O within 2.65, 2.35 and 2.5 Å, and to H within 2.45, 2.2 and 2.25, and H to O within 1.3.", "film's_making": "The film is modelled by 7 cubic, periodic and stoichiometric cells of 174 atoms, with no surface and no hydrogen of their own. A learned potential cooled each from a melt, at 10 K/ps from 1,900 to 700 K, at no pressure. 1 more of this film's cells was dropped for beginning to crystallise. r²SCAN relaxed the cells to zero pressure, though a cube keeps a shear stress of about 1 GPa, and aged them: it put a vacancy (neutral, and +2) or a proton at each O, or a hydride beside each metal atom, relaxed, undid that and relaxed again, and kept any form that was over 0.04 eV lower with no O–O or metal–metal bond. A wider search can still find lower ones. A sputtered or ALD film isn't made so, and its structure may differ.", "known_errors": "At three sites in r²SCAN with a whole hole, a 3×3×3 mesh in place of the four k-points changed the cross-section by 1% on average, and moved the edge and peaks by at most 0.1 eV, though a faint peak can come or go. No larger cell was tried, and no second code has repeated a spectrum.", "lab_check": "Six measured peaks of crystalline β-Ga₂O₃, In₂O₃ and Mg(OH)₂ were compared with our nearest ones. On the scale that we had fixed beforehand, from the highest peaks of ZnO and MgO, r²SCAN's with a whole hole were 1.0 eV off on average, or 30% of the peaks' spacing, which misses our bar of 15%. That matched different peaks of MgO, so after seeing the spectra we set the scale here on ZnO alone. On it the miss is 0.5 eV (15%) with a whole hole in either functional, which is no fresh test. Half a hole does as well on the oxides, but gives no separate first peak in the hydroxide. The heights weren't checked, and we found no measured spectrum of a film like these or of a defect.", "series": "O K edges: added H atoms in amorphous In–Ga–Zn oxide (In:Ga:Zn = 4:1:1)", "cell": {"name": "cell 4, site 168", "atoms_with_no_defect": "In48 Ga12 Zn12 O102", "side_Å": 13.05, "film's_density_g/cm³": 6.37}, "charge": "+1", "hydrogen_is": "a hydroxyl", "atoms_within_4_Å_of_the_defect_or_described_below,_by_their_numbers_in_this_cell,_xyz_in_Å": "H 174: 0.00 0.00 0.00; O 169: 0.18 0.57 0.79; O 82: 0.47 -0.90 -1.44; Ga 50: 1.32 2.06 0.08; O 120: -1.56 1.26 -1.42; In 18: 2.20 -1.28 -0.29; In 38: -1.67 1.71 0.94; O 80: 2.77 0.67 0.34; O 96: 1.13 1.91 -1.88; O 170: -2.68 -0.10 1.15; In 10: -0.21 0.46 -2.90; Ga 58: -0.18 -2.72 -1.64; In 46: 1.99 0.25 2.49; O 168: -0.26 3.23 0.19; O 86: 0.97 -3.15 -0.22; O 127: 2.04 -1.80 1.90; In 32: -2.98 -1.79 -0.01; O 144: -2.00 -2.31 -1.78; O 85: 1.77 2.34 2.07; Zn 70: -0.85 3.11 -1.77; In 28: 0.21 -3.17 1.90; O 129: -1.79 -3.17 1.26", "O": "atom 169", "is": "a hydroxyl's O", "neighbours_(and_how_many_O_each_metal_has)": "Ga at 2.00 Å (6 O), In at 2.18 Å (6 O), In at 2.51 Å (6 O); H at 0.993 Å", "from_the_defect_Å": 0.99, "in_the_perfect_film": "Ga at 1.94 Å (6 O), In at 2.16 Å (6 O), In at 2.26 Å (6 O), In at 2.55 Å (6 O)", "moved_from_there_Å": 0.22, "initial-state_shift_in_r²SCAN_eV": 0.75, "of_which_the_change_from_the_perfect_film_eV": 1.21, "absorption_in_the_perfect_film": {"cross-section_in_Mb_at_every_0.5_eV_from_528_eV": {"r²SCAN, whole hole": "0.00 0.00 0.00 0.00 0.02 0.08 0.17 0.28 0.44 0.65 0.85 0.92 0.89 0.80 0.60 0.51 0.54 0.65 0.71 0.69 0.72 0.73 0.77 0.79 0.77 0.73 0.65 0.51 0.37 0.31 0.30 0.30 0.30 0.31 0.30 0.28 0.27 0.28 0.31 0.32 0.31", "r²SCAN, half a hole": "0.00 0.00 0.01 0.03 0.08 0.14 0.21 0.31 0.45 0.69 0.87 0.86 0.90 0.89 0.74 0.65 0.66 0.72 0.73 0.76 0.80 0.90 0.98 0.98 0.97 0.95 0.85 0.65 0.49 0.42 0.40 0.40 0.40 0.38 0.35 0.32 0.33 0.34 0.35 0.34 0.33", "LAK, whole hole": "0.00 0.00 0.00 0.01 0.03 0.09 0.18 0.28 0.43 0.63 0.81 0.90 0.88 0.79 0.60 0.52 0.53 0.64 0.70 0.65 0.68 0.69 0.73 0.75 0.74 0.71 0.65 0.52 0.37 0.30 0.30 0.30 0.30 0.30 0.30 0.27 0.26 0.28 0.31 0.31 0.30"}, "peaks_in_eV_(and_Mb)": {"r²SCAN, whole hole": "533.5 (0.92), 539.4 (0.79)", "r²SCAN, half a hole": "534.2 (0.92), 539.3 (0.98)", "LAK, whole hole": "533.6 (0.90), 536.9 (0.71), 539.5 (0.75)"}, "edge_eV": {"r²SCAN, whole hole": 531.37, "r²SCAN, half a hole": 531.22, "LAK, whole hole": 531.38}, "mean_energy_eV": {"r²SCAN, whole hole": 538.25, "r²SCAN, half a hole": 538.43, "LAK, whole hole": 538.24}}, "absorption_with_the_defect": {"cross-section_in_Mb_at_every_0.5_eV_from_528_eV": {"r²SCAN, whole hole": "0.00 0.00 0.00 0.00 0.00 0.00 0.00 0.00 0.02 0.07 0.15 0.24 0.36 0.52 0.71 0.90 1.04 0.95 0.80 0.84 0.97 1.11 1.11 1.10 1.04 0.96 0.90 0.81 0.70 0.60 0.47 0.37 0.33 0.32 0.34 0.36 0.36 0.33 0.29 0.28 0.29", "r²SCAN, half a hole": "0.00 0.00 0.00 0.00 0.00 0.00 0.01 0.02 0.06 0.11 0.17 0.24 0.34 0.48 0.60 0.73 0.86 0.75 0.65 0.63 0.71 0.77 0.87 1.13 1.35 1.46 1.41 1.28 1.14 0.94 0.69 0.55 0.49 0.47 0.47 0.47 0.45 0.39 0.37 0.36 0.37", "LAK, whole hole": "0.00 0.00 0.00 0.00 0.00 0.00 0.00 0.00 0.02 0.06 0.14 0.22 0.33 0.47 0.66 0.90 1.07 1.01 0.84 0.84 0.94 1.08 1.09 1.04 0.97 0.89 0.86 0.80 0.70 0.62 0.52 0.40 0.33 0.32 0.34 0.36 0.36 0.34 0.30 0.28 0.28"}, "peaks_in_eV_(and_Mb)": {"r²SCAN, whole hole": "536.1 (1.04), 538.7 (1.12), 545.8 (0.36)", "r²SCAN, half a hole": "536.0 (0.86), 540.6 (1.46)", "LAK, whole hole": "536.1 (1.08), 538.7 (1.10), 545.7 (0.36)"}, "edge_eV": {"r²SCAN, whole hole": 533.54, "r²SCAN, half a hole": 533.56, "LAK, whole hole": 533.65}, "mean_energy_eV": {"r²SCAN, whole hole": 539.55, "r²SCAN, half a hole": 540.23, "LAK, whole hole": 539.59}}, "change_from_the_perfect_film_eV": {"edge": {"r²SCAN, whole hole": 2.17, "r²SCAN, half a hole": 2.34, "LAK, whole hole": 2.27}, "mean energy": {"r²SCAN, whole hole": 1.31, "r²SCAN, half a hole": 1.8, "LAK, whole hole": 1.35}}, "run_times": ["r²SCAN ground state, with core levels and field gradients, in VASP, 2 runs (174 to 175 atoms): 749 to 1,023 s each on 16 vCPUs (AMD EPYC).", "r²SCAN single point with a core hole, and its absorption at that density, in VASP, 2 runs (174 to 175 atoms): 1,570 to 1,868 s each on 16 vCPUs (AMD EPYC, Intel Xeon).", "r²SCAN single point with half a core hole, and its absorption at that density, in VASP, 2 runs (174 to 175 atoms): 2,005 to 2,360 s each on 16 vCPUs (AMD EPYC, Intel Xeon).", "LAK single point with a core hole, and its absorption at that density, in VASP, 2 runs (174 to 175 atoms): 3,032 to 3,369 s each on 16 vCPUs (AMD EPYC, Intel Xeon).", "LAK ground state, with core levels and field gradients, in VASP, 2 runs (174 to 175 atoms): 698 to 736 s each on 16 vCPUs (Intel Xeon)."]}